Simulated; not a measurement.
{"formula": "EuIr2", "space_group": "Fd-3m", "property": "orbital make-up of the electronic states", "method": {"name": "r²SCAN, with Löwdin's projections of the states", "program": "our DFT code", "known_error": "In our tests on 61 crystals, our DFT code and VASP agreed within 0.05 eV on a centre and 1 point on a share nine times in ten, but another choice of orbitals often changes a share by 10 to 60% of itself, and typically moves a centre by 0.1 eV, or by 0.3 for an early metal's d and 0.7 for a metal's p."}, "notes": ["Our DFT code projects the states on free atoms' orbitals, made orthogonal by Löwdin's method, and our own script averages over energy, so counts and shares are approximate.", "A shell's centre is the mean energy of the middle 80% of its filled states, over all its element's atoms, and its marks are the means around their 10% and 90% points. Its count includes its share of the bonds, so a formally empty shell has one too.", "Energies are from the Fermi level, and states are counted down to −12 eV, or −17 for Eu 5d. A shell may have gaps between its marks, so its centre is a mean and needn't be a level. Weight in a distant band can pull a mark far out, and the centre too.", "Densities of states are of both spins, and are converged to about 5%, except beside narrow peaks and in dips. Those at the Fermi level are averaged over about 0.1 eV, so beside a steep edge they take in its tail.", "The rest of the states lies in shells that aren't named, such as most elements' outer s, or in no orbital, as between the atoms. Most metals' empty p shells aren't projected on, so their neighbours' counts and shares take in part of that weight.", "The d shell of Eu is wide enough to take in part of the neighbours' states, so its weight in the filled states and at the Fermi level can be too high.", "These states are calculated without spin–orbit coupling, which would split Eu 4f and Ir 5d.", "The remaining notes are on the crystal's structure and ground state.", "r²SCAN puts Eu's filled 4f levels too high, which narrows the gap of a compound of divalent Eu or closes it, and its volume can be 5% too small. It also binds trivalent Eu too weakly, by about 0.6 eV for each Eu atom beyond its usual error, in our test against measurement.", "r²SCAN can give a metal moments that are too large, or that the real one lacks, and can choose the wrong order."], "structure": {"origin_choice": 2, "cell": {"a": 7.616}, "sites": [["Eu", "8a", 0.125, 0.125, 0.125], ["Ir", "16d", 0.5, 0.5, 0.5]], "relaxed_in": "r²SCAN", "starting_structure": "a calculated one from the Materials Project"}, "values": {"filled_shells": {"Eu 5d": {"electrons_per_atom": 1.9, "centre_eV": -2.96, "lower_mark_eV": -5.5, "upper_mark_eV": -0.8}, "Eu 4f": {"electrons_per_atom": 6.7, "centre_eV": -0.38, "lower_mark_eV": -0.8, "upper_mark_eV": -0.2}, "Ir 5d": {"electrons_per_atom": 7.9, "centre_eV": -2.79, "lower_mark_eV": -5.0, "upper_mark_eV": -0.7}}, "states_at_the_fermi_level_per_eV_per_atom": 1.42, "mean_states_per_eV_per_atom_in_ranges_from_the_fermi_level": {"−1.5 to 0 eV": 2.53, "−0.3 to 0 eV": 3.06, "0 to 0.3 eV": 1.0, "0 to 1.5 eV": 0.66}, "shares_at_the_fermi_level_percent": {"Ir 5d": 47, "Eu 4f": 45, "Eu 5d": 4, "the rest": 3}, "states_at_the_fermi_level_per_eV_per_atom_of_its_element": {"Eu 5d": 0.19, "Eu 4f": 1.94, "Ir 5d": 1.01}}, "ground_state": {"method": "r²SCAN", "program": "our DFT code", "energy_above_hull_meV_per_atom": 0, "magnetic_order": "ferromagnetic"}, "notes_on_the_results": {"notes": ["Within 1.5 eV of the Fermi level the density of states, per eV and atom and averaged over about 0.1 eV, is highest (6.33) at −0.35 eV. It stays above half of that from −0.53 to −0.18 eV. Within 1.5 eV of the Fermi level it is lowest (0.34) at +0.55 eV."]}, "run_times": {"this_property": ["Our DFT code, r²SCAN single point with density of states (6 atoms, 8×8×8 k-mesh, 15×15×15 k-mesh for the density of states, spin-polarised): 51 s on 4 vCPUs (AMD EPYC)."]}}